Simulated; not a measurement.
{"formula": "FeCoSi2", "space_group": "Cm", "property": "magnetic ground state among collinear orders", "method": {"name": "r²SCAN", "program": "dft", "known_error": "On metals of V to Ni other than oxides and halides in our tests, it told rightly whether a magnet has a net moment or is an antiferromagnet in 82 of 96, made strong magnets' net moments 14% too large on average, and gave moments to 13 of 22 that have no magnetic order. Its competing phases and elements may have used any of our builds. Put on one zero, their energies agreed within 0.13 meV per atom in nine of ten, but about one magnetic run in fifty ended in another state."}, "notes": ["The moments are spins alone, and a site's is that within a sphere whose radius is about 0.4 of its atom's shortest bond.", "r²SCAN puts the magnetic metals Cr, Fe and Co too low in energy beside many of their compounds, so one that has been made can seem unstable, most of all where that element is among its competing phases.", "Plain r²SCAN's moments in the antiferromagnetic metals that we tested were about right where the measured ones are large, but 1 to 2 μB too high where those are about 2 μB or less. Plain r²SCAN also gives moments, small or large, to many metals that have no magnetic order."], "caution": "Some of these results are doubtful; see the notes after them.", "values": {"magnetic_order": "antiferromagnetic", "kind_of_order_is_decided_in_this_method": true, "net_moment_μB_per_formula_unit": 0.0, "site_moments_μB": {"Fe": [0.52, -0.52], "Co": [0.59, -0.59]}, "list_of_orders": [{"order": "the ground state's order (spins opposed in none of the Co–Fe pairs at 2.64 Å, none at 2.69 Å and all at 2.77 Å)", "energy_meV_per_magnetic_atom": -12.0}, {"order": "spins opposed in all of the Co–Fe pairs at 2.64 Å, none at 2.69 Å and none at 2.77 Å (0.3 μB on Fe)", "energy_meV_per_magnetic_atom": -1.4}, {"order": "spins opposed in all of the Co–Fe pairs at 2.64 Å, none at 2.69 Å and all at 2.77 Å (0.2 μB on Fe)", "energy_meV_per_magnetic_atom": 0.0}, {"order": "parallel spins (0.1 μB on Fe)", "energy_meV_per_magnetic_atom": 0}]}, "structure": {"cell": {"a": 8.264, "b": 2.699, "c": 3.936, "beta": 105.35}, "sites": [["Fe", "2a", 0, 0, 0], ["Co", "2a", 0.2339, 0, 0.6085], ["Si", "2a", 0.4937, 0, 0.4899], ["Si", "2a", 0.7382, 0, 0.1138]], "relaxed_in": "r²SCAN", "starting_structure": "a calculated one from the Alexandria database"}, "ground_state": {"method": "r²SCAN", "program": "dft", "energy_above_hull_meV_per_atom": 103}, "notes_on_the_results": {"notes": ["By their coarse meshes of k-points, the list's energies can be several meV off.", "The crystal lies 103 meV per atom above another structure of this formula, one from the Materials Project in space group P2_1.", "Spins are parallel out to 2.70 Å, and opposed in all of the Co–Fe pairs at 2.77 Å and in none at 3.78 Å.", "This is the lowest state found from 17 collinear starts. The list's distances and energies, per Fe or Co atom, are from rougher runs with fewer k-points, on the structure relaxed from parallel spins. With the two compared states relaxed and with the full k-points, this state lies 12.9 meV per Fe or Co atom below parallel spins. The list leaves out further states, from +4.9 up."]}}